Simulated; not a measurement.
{"formula": "Sc8AsP3Te4", "space_group": "R-3m", "property": "Bader charges", "method": {"name": "r²SCAN, with Bader's analysis of the density", "program": "our DFT code", "known_error": "In our tests on over 100 crystals, our DFT code's and VASP's mean charges of an element differed by 0.01 e in the median, and by about 0.3 e at most, in perchlorates, where our DFT code's match a calculation with all the electrons."}, "notes": ["A Bader charge is not an oxidation state: in a salt it's usually smaller, and in an alloy it also counts how the atoms share the space.", "Our own script averages the atoms' charges, and gives any maximum of the density on a bond between two like atoms of a non-metal or metalloid to those atoms.", "Electrons between the atoms, as in an electride, count as an atom's unless the density has a maximum there.", "The values leave out spin–orbit coupling."], "values": {"mean_charges_e": {"Sc": 1.63, "As": -1.85, "P": -1.98, "Te": -1.3}, "mean_basin_volumes_Å3": {"Sc": 11.5, "As": 30.5, "P": 29.1, "Te": 36.2}}, "structure": {"cell": {"a": 7.846, "c": 19.959}, "sites": [["Sc", "6c", 0, 0, 0.2647], ["Sc", "18h", 0.1636, 0.8364, 0.5972], ["As", "3a", 0, 0, 0], ["P", "9e", 0.5, 0, 0], ["Te", "3b", 0, 0, 0.5], ["Te", "9d", 0.5, 0, 0.5]], "relaxed_in": "r²SCAN", "starting_structure": "a calculated one from the Alexandria database"}, "ground_state": {"method": "r²SCAN", "program": "our DFT code", "energy_above_hull_meV_per_atom": 38, "magnetic_order": "none"}, "run_times": {"this_property": ["Our DFT code, r²SCAN single point with Bader charges (16 atoms, 700 k-points): 20 s on 16 vCPUs (AMD EPYC)."]}}